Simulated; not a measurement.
{"formula": "ZnRh2O4", "space_group": "Fd-3m", "property": "doping limits", "method": {"name": "r²SCAN supercells of the charged native defects, at one k-point, corrected for their size, and set against HSE06's band edges", "program": "VASP 6.6.1, with our DFT code for the band edges and the permittivity, and pydefect 0.10.1 for the correction", "known_error": "Where two crystals' limits differed by 0.75 eV or more, the one with the lower value had reached the higher measured carrier density in 26 of 26 p-type pairs, mostly against three oxides, and 36 of 47 n-type ones, and in wide gaps the limits can be too hopeful by 0.7 eV or more."}, "notes": ["The limits are from vacancies of Zn, Rh and O; interstitial Zn, Rh and O; the antisites O on Zn, O on Rh, Zn on O, Rh on O, Rh on Zn and Zn on Rh. Net charges are in brackets, with any spin. With its electrons paired, each is taken at its usual charges, or, if it has none, at growing charges of both signs, up to one that is too great for it, and beyond 4 only as far as its ions' full charges lead. Unpaired electrons are tried where one of those states has a level for them. A listed state needn't be the defect's stable one anywhere in the gap, and at a high charge may include carriers that the host traps beside it. The supercell has 84 atoms, and its images lie 10.4 Å apart. There, at one mean-value k-point, away from Γ, VASP relaxed 89 defect structures with PBEsol, and then, with r²SCAN, each defect's best at each charge that it held. A relaxation stops, often at its first step in the second functional, once it is predicted to gain under 4 meV more in the first or 8 meV in the second, and that gain is counted. One that runs out of steps may have up to 50 meV left. The size correction (after Kumagai and Oba) uses a static permittivity of 11.0.", "A limit is the Fermi level at which the first of these native defects costs nothing, and says nothing of whether a dopant dissolves or is shallow.", "The remaining notes are on the crystal's structure and ground state.", "The gap of an oxide of Zn, Cd, In or tetravalent Sn in r²SCAN is often half the real one."], "values": {"host_band_gap_eV": 2.9, "p_type_limit_above_valence_band_eV": -1.08, "n_type_limit_below_conduction_band_eV": 1.0, "growth_for_these_limits": "the best for each doping"}, "structure": {"origin_choice": 2, "cell": {"a": 8.521}, "sites": [["Zn", "8a", 0.125, 0.125, 0.125], ["Rh", "16d", 0.5, 0.5, 0.5], ["O", "32e", 0.2599, 0.2599, 0.2599]], "relaxed_in": "r²SCAN", "starting_structure": "a measured one from the Crystallography Open Database"}, "ground_state": {"method": "r²SCAN", "program": "our DFT code", "energy_above_hull_meV_per_atom": 0, "magnetic_order": "none"}, "notes_on_the_results": {"notes": ["Aligned by the mean electrostatic potential, HSE06's valence-band top lies 1.01 eV below r²SCAN's, and its conduction-band bottom 0.55 eV above r²SCAN's, whose gap is 1.34 eV with the supercell's settings. In compounds of Rh, HSE06's gap may err either way, and the limits with it, which we haven't checked. The chemical potentials are bounded by the crystal's competing phases, calculated in our DFT code with r²SCAN at 0 K, and by O₂ at 1000 K and 1 bar, with free energies from CODATA and the NIST-JANAF tables. Any lower form of its own formula is ignored.", "p-type limit: −1.08 eV, counted from the valence-band top into the gap, and so inside the band. Only with the Fermi level there would Rh on Zn (2+, spin 1/2) cost nothing. This is in the growth that favours p-type doping most, with chemical potentials, counted from the elements at 0 K, of −2.17 eV for Zn, −0.72 eV for Rh and −1.10 eV for O, in equilibrium with O₂ gas at 1000 K and 1 bar and solid ZnO from the Materials Project.", "In that growth, with the Fermi level at the valence-band top, the formation energies, in the order in which the donors would pin it, are 2.16 eV for Rh on Zn (2+, spin 1/2), 2.38 eV for interstitial Zn (2+), 3.86 eV for interstitial Rh (3+), 1.33 eV for Rh on Zn (+), 2.76 eV for Zn on O (2+), 5.66 eV for Rh on O (3+), 7.84 eV for O on Zn (4+), 4.19 eV for interstitial Rh (2+, spin 1/2), 2.68 eV for O on Rh (+, spin 1), 5.42 eV for O on Zn (2+, spin 1), 4.07 eV for O on Zn (+, spin 3/2), 4.51 eV for Rh on O (+, spin 1), 4.60 eV for Zn on O (+, spin 1/2) and 5.06 eV for interstitial Rh (+, spin 1). Where a defect costs more at a greater charge, by these energies it never takes that charge with the Fermi level in the gap. Rh on Zn (2+, spin 1/2) has 4 O at 2.06 Å, where Zn had 4 O at 1.99 Å.", "n-type limit: 1.00 eV, counted from the conduction-band bottom into the gap. With the Fermi level there, Zn on Rh (−) costs nothing. This is in the growth that favours n-type doping most, with chemical potentials, counted from the elements at 0 K, of −2.05 eV for Zn, 0.00 eV for Rh and −1.49 eV for O, in equilibrium with elemental Rh and solid Rh₂O₃ from the Materials Project.", "In that growth, with the Fermi level at the conduction-band bottom, the formation energies, in the order in which the acceptors would pin it, are −1.00 eV for Zn on Rh (−), −1.52 eV for the Zn vacancy (2−), −0.50 eV for the Rh vacancy (2−, spin 1/2), −0.69 eV for the Rh vacancy (3−), 3.50 eV for O on Rh (5−), 2.25 eV for O on Rh (3−), 3.04 eV for O on Rh (4−, spin 1/2), 0.88 eV for the Zn vacancy (−, spin 1/2), 2.02 eV for O on Zn (2−), 2.10 eV for interstitial O (2−), 2.52 eV for O on Rh (2−, spin 1/2), 5.34 eV for Rh on O (3−), 8.40 eV for Zn on O (4−), 4.56 eV for Rh on O (2−, spin 1/2), 5.64 eV for Zn on O (2−, spin 1), 2.82 eV for interstitial O (−, spin 1/2), 3.19 eV for O on Zn (−, spin 1/2), 3.54 eV for O on Rh (−, spin 1), 4.02 eV for Rh on O (−) and 5.25 eV for Zn on O (−, spin 3/2). Where a defect costs more at a greater charge, by these energies it never takes that charge with the Fermi level in the gap. Zn on Rh (−) has 6 O at 2.10 Å, where Rh had 6 O at 2.05 Å.", "The O vacancy (2+), the O vacancy (+), O on Zn (3+), O on Rh (3+), O on Rh (2+), Zn on O (4+), Zn on O (3+), Rh on O (5+), Rh on O (2+) and Rh on O (4+) are left out, since each doesn't hold that charge here, and takes electrons from the valence band or from distant atoms. O on Zn (4−), O on Zn (3−), Zn on O (3−) and Zn on O (5−) are left out, since each doesn't hold that charge here, and gives electrons to the conduction band or to distant atoms. Whether a defect holds a charge was tested only in PBEsol or r²SCAN, so a state that is left out might be held with the Fermi level between r²SCAN's band edge and HSE06's. The p-type limit lies beyond r²SCAN's own band edge, so such a state could pin the Fermi level sooner. A hole or an electron in a wide orbital that is made of a band's own states is taken to move with that band's edge from r²SCAN to HSE06. The formation energies above include that change, which is 3.04 eV for O on Zn (2+, spin 1), 6.07 eV for O on Zn (4+), 1.01 eV for O on Zn (+, spin 3/2), 2.02 eV for Rh on O (3+), 2.02 eV for Rh on Zn (2+, spin 1/2), 1.01 eV for the Zn vacancy (−, spin 1/2), 0.55 eV for Zn on O (2−, spin 1), 2.21 eV for Zn on O (4−), 1.11 eV for Rh on O (3−) and 0.55 eV for Rh on O (2−, spin 1/2). Far inside a band, a charge state that wasn't calculated can form first. So may one that the defect doesn't hold at the band's edge. Such a limit can therefore be too hopeful, by up to about 1 eV."]}, "run_times": {"this_property": ["Our DFT code, r²SCAN single point (14 atoms, 4×4×4 k-mesh): 4 s on 4 vCPUs (AMD EPYC 9R14).", "Our DFT code, HSE06 single point with band energies (14 atoms, 5×5×5 k-mesh, bands at 3 k-points): 57 s on 16 vCPUs (AMD EPYC).", "Our DFT code, r²SCAN single point with band energies (14 atoms, 5×5×5 k-mesh, bands at 4 k-points): 7 s on 4 vCPUs (AMD EPYC).", "Our DFT code, r²SCAN DFPT Γ-point phonons, permittivity and Born charges with their ground state (14 atoms, 5×5×5 k-mesh, further k-points of its own for the field's response): 37 s on 16 vCPUs (AMD EPYC).", "pydefect, finite-size charge corrections, 134 runs: 2 to 5 s each on 4 vCPUs, summing to 6.0 min.", "Its runs, timed or not, include those on the perfect crystal, and any on an element, but not those behind its hull of competing phases."]}}